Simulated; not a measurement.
{"formula": "Cs2NaCeCl6", "space_group": "Fm-3m", "property": "phonon spectrum", "method": {"name": "harmonic phonons by finite displacements in r²SCAN+U", "program": "Our DFT code for the forces and phonopy 4.13 for the interpolation, with our own scripts for the force constants and sums", "known_error": "In our tests of r²SCAN, 11 of 136 crystals with a measured structure had an imaginary mode, and in 7 crystals whose lowest mode was at 20i to 73i cm⁻¹, VASP's lay within 9 cm⁻¹ of it."}, "notes": ["The force constants are from frozen waves at 6 distinct wavevectors, on a superlattice that is at least 21 Å across.", "The LO–TO splitting is from Born charges and ε∞ found by perturbation theory in our DFT code with PBEsol+U, on the crystal as relaxed in PBEsol+U, with a U of 4 eV on Ce, so the longitudinal modes and the highest frequency are less sure than the rest.", "The optical frequencies at Γ are without the shift of the longitudinal modes.", "The zone's boundary is listed only where a wave doubles the cell.", "The dispersion's lines are in the reciprocal axes of the conventional cell, and run from Γ up to the wave that doubles the primitive cell. A point with * is interpolated, which is least sure for the lowest branches, and can make a real mode imaginary. At ζ = 0 the longitudinal modes have their shift for that direction.", "A negative frequency is an imaginary one.", "The remaining notes are on the crystal's structure and ground state.", "In our tests on UO₂, CeO₂ and CeF₃, the gap in r²SCAN+U was about 1 to 3 eV too narrow (against the measured gaps in Chen and Kaltsoyannis, J. Phys. Chem. C 126, 11426, 2022; Lukens et al., Chemical Science, 2023; and Itoh et al., Journal of Luminescence, 2009).", "r²SCAN+U can choose the wrong magnetic order, or give one to a crystal that really has none."], "caution": "Some of these results are doubtful; see the notes after them.", "structure": {"cell": {"a": 10.963}, "sites": [["Cs", "8c", 0.25, 0.25, 0.25], ["Na", "4a", 0, 0, 0], ["Ce", "4b", 0.5, 0.5, 0.5], ["Cl", "24e", 0.2497, 0, 0]], "relaxed_in": "r²SCAN+U (U = 1 eV on Ce)", "starting_structure": "a calculated one from the Materials Project"}, "values": {"has_imaginary_modes": true, "most_imaginary_frequency_cm-1": -24, "most_imaginary_at": "Γ", "highest_frequency_cm-1": 283, "optical_frequencies_at_gamma_cm-1": [-24, -24, -24, 36, 36, 36, 41, 41, 41, 62, 62, 62, 91, 91, 91, 106, 106, 106, 178, 178, 178, 218, 218, 244, 244, 244, 278], "highest_longitudinal_frequency_at_gamma_cm-1": 280, "frequencies_at_zone_boundary_cm-1": {"X": [-21, 32, 32, 32, 34, 34, 42, 42, 51, 60, 61, 61, 67, 70, 70, 84, 84, 88, 88, 96, 114, 179, 179, 183, 218, 244, 244, 246, 252, 271], "L": [30, 30, 34, 34, 36, 36, 41, 41, 41, 43, 43, 46, 71, 76, 76, 95, 95, 99, 99, 107, 116, 161, 161, 167, 230, 230, 236, 236, 280, 283]}, "dispersion_cm-1": {"(ζ, 0, 0)": {"ζ = 0": [-24, -24, -24, 0, 0, 0, 36, 36, 36, 41, 41, 55, 62, 62, 62, 91, 91, 106, 106, 106, 114, 178, 178, 179, 218, 218, 244, 244, 278, 280], "ζ = 1/2": [-23, 22, 22, 31, 31, 34, 36, 36, 39, 42, 42, 64, 65, 65, 70, 89, 89, 99, 99, 110, 111, 164, 178, 178, 218, 230, 244, 244, 271, 278], "ζ = 1": [-21, 32, 32, 32, 34, 34, 42, 42, 51, 60, 61, 61, 67, 70, 70, 84, 84, 88, 88, 96, 114, 179, 179, 183, 218, 244, 244, 246, 252, 271]}, "(ζ, ζ, 0)": {"ζ = 0": [-24, -24, -24, 0, 0, 0, 36, 36, 36, 41, 41, 55, 62, 62, 62, 91, 91, 106, 106, 106, 114, 178, 178, 179, 218, 218, 244, 244, 278, 280], "ζ = 1/2": [28, 28, 31, 34, 35, 37, 37, 39, 41, 44, 45, 60, 66, 67, 76, 87, 98, 98, 98, 106, 113, 161, 165, 179, 225, 230, 236, 244, 274, 280], "ζ = 1": [-21, 32, 32, 32, 34, 34, 42, 42, 51, 60, 61, 61, 67, 70, 70, 84, 84, 88, 88, 96, 114, 179, 179, 183, 218, 244, 244, 246, 252, 271]}, "(ζ, ζ, ζ)": {"ζ = 0": [-24, -24, -24, 0, 0, 0, 36, 36, 36, 41, 41, 55, 62, 62, 62, 91, 91, 106, 106, 106, 114, 178, 178, 179, 218, 218, 244, 244, 278, 280], "ζ = 1/4*": [8, 16, 16, 22, 22, 35, 36, 36, 36, 46, 46, 57, 59, 67, 67, 93, 93, 102, 102, 106, 116, 169, 169, 173, 224, 224, 240, 240, 279, 281], "ζ = 1/2": [30, 30, 34, 34, 36, 36, 41, 41, 41, 43, 43, 46, 71, 76, 76, 95, 95, 99, 99, 107, 116, 161, 161, 167, 230, 230, 236, 236, 280, 283]}}, "density_of_states": {"bin_width_cm-1": 20, "percent_of_modes": [2, 21, 15, 11, 13, 7, 0, 0, 10, 0, 0, 8, 5, 5, 1], "percent_imaginary": 1.3}, "mean_frequency_cm-1": null, "zero_point_energy_meV_per_atom": null, "vibrational_entropy_J_per_K_mol_atoms": null, "isochoric_heat_capacity_J_per_K_mol_atoms": null}, "ground_state": {"method": "r²SCAN+U", "program": "our DFT code", "energy_above_hull_meV_per_atom": 0, "magnetic_order": "ferromagnetic", "kind_of_order_is_decided_in_this_method": false}, "notes_on_the_results": {"notes": ["There are imaginary modes at 3 of the 6 wavevectors that were calculated. The lowest calculated mode is 24i cm⁻¹ at Γ. It has 100% of its kinetic energy on Cl. Cl moves furthest. So the crystal would probably distort at 0 K, unless zero-point motion prevents it. Heat can make such a structure stable, which harmonic phonons can't show.", "The sums over the modes don't count as values, since they need every mode to be real. With every imaginary mode, which is 1.3% of all, taken as a real one of the same size, the sums over the zone give a mean frequency of 108 cm⁻¹, a zero-point energy of 20.2 meV per atom, and at 298 K an entropy of 49.0 and a heat capacity of 24.1 J/(K·mol of atoms). The lowest gap in the spectrum runs from 76 to 84 cm⁻¹.", "The forces are those of its calculated ferromagnetic order at 0 K.", "The remaining notes are on the crystal's structure and ground state.", "The magnetic order is undecided, since the lowest states are too close to rank with confidence. The spins lie 7.8 Å or more apart and hardly couple, so they would be paramagnetic at all but the lowest temperatures."]}, "run_times": {"this_property": ["Our DFT code, r²SCAN+U single point (10 atoms, 4×4×4 k-mesh, spin-polarised): 42 s on 4 vCPUs (AMD EPYC).", "Our DFT code, r²SCAN+U single point, 24 runs (spin-polarised): from 56 s (10 atoms, 4×4×4 k-mesh) to 6.1 min (40 atoms, 16 k-points) on 16 vCPUs (AMD EPYC), summing to 75 min.", "Our DFT code, PBEsol+U single point, 5 runs (10 atoms, spin-polarised): from 5 s (16 k-points, light settings) to 16 s (3×3×3 k-mesh) on 4 vCPUs (AMD EPYC), summing to 43 s.", "Our DFT code, PBEsol+U search for the lowest filling of the orbitals, 2 runs (10 atoms, 2×2×2 k-mesh, spin-polarised, light settings): 5 to 6 s each on 4 vCPUs (AMD EPYC).", "Our DFT code, PBEsol+U relaxation (10 atoms, 3×3×3 k-mesh, spin-polarised, 6 steps): 17 s on 4 vCPUs (AMD EPYC).", "Our DFT code, PBEsol+U single point with band energies, 2 runs (10 atoms, 5×5×5 k-mesh, spin-polarised): 19 s (bands at 15 k-points) and 21 s (bands at 22 k-points) on 4 vCPUs (AMD EPYC).", "Our DFT code, PBEsol+U DFPT permittivity and Born charges with their ground state (10 atoms, 3×3×3 k-mesh, 4×4×4 k-mesh for the field's response in a reduced basis, 8×8×8 k-mesh for the sum of the electric susceptibility, spin-polarised): 2.4 min on 4 vCPUs (AMD EPYC).", "phonopy, phonon spectrum and thermal properties from given force constants (10 atoms): 2 s on 4 vCPUs (AMD EPYC).", "phonopy, phonon density of states from given force constants (10 atoms): 2 s on 4 vCPUs (AMD EPYC).", "phonopy, phonon dispersion from given force constants (10 atoms): 2 s on 4 vCPUs (AMD EPYC).", "Together these used 20 vCPU-hours."]}}